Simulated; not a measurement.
{"formula": "BaZn2SnBi", "space_group": "P4/nmm", "property": "relaxed structure and formation energy", "method": {"name": "r²SCAN+rVV10", "program": "our DFT code"}, "notes": ["A learned potential took the relaxation's first steps, and DFT finished it. No distortion of lower symmetry was looked for, except any that an order of spins or orbitals brings, so the crystal may be unstable against one.", "The values with spin–orbit coupling rest on a further run, with no atom moved. All the others leave it out. In our tests on six compounds, our DFT code and VASP differed by 0.01 eV per atom on average in the coupling's effect on the formation energy.", "The hull is built from a list of measured and predicted phases of these elements, in the same method. Most of those were relaxed by a learned potential and then loosely by DFT, which in a few left the potential's cell as it was.", "Without spin–orbit coupling, which lowers free atoms of Tl, Pb, Bi and Po, the cohesive energy is too high.", "A label such as Zn1 counts that element's sites, in the structure's order.", "Our list of phases has no other structure of this formula, so none was compared."], "values": {"formation_energy_eV_per_atom": -0.476, "energy_above_hull_meV_per_atom": 25, "cohesive_energy_eV_per_atom": 2.8, "band_gap_eV": 0.0, "states_at_fermi_level_per_eV_per_atom": null, "unenhanced_sommerfeld_coefficient_mJ_per_K2_per_mol_of_atoms": null, "density_g_per_cm3": 7.45, "volume_Å3_per_atom": 26.56, "magnetic_order": "none", "formation_energy_with_spin_orbit_eV_per_atom": -0.465, "band_gap_with_spin_orbit_eV": 0.0, "states_at_fermi_level_with_spin_orbit_per_eV_per_atom": null, "dimensions_of_bonding": 3, "is_polar": false, "nearest_neighbours_Å": {"Zn–Sn": 2.61, "Zn–Bi": 2.9, "Ba–Zn": 3.56}, "neighbours": {"Ba": "8 Zn (4 at 3.56 and 4 at 3.75 Å), 5 Sn (4 at 3.69 and 1 at 3.90 Å) and 4 Bi at 3.81 Å", "Zn1": "4 Sn at 2.80 Å, 4 Zn at 3.48 Å and 4 Ba at 3.56 Å", "Zn2": "1 Sn at 2.61 Å, 4 Bi at 2.90 Å and 4 Ba at 3.75 Å", "Sn": "5 Zn (1 at 2.61 and 4 at 2.80 Å) and 5 Ba (4 at 3.69 and 1 at 3.90 Å)", "Bi": "4 Zn at 2.90 Å, 4 Bi at 3.48 Å and 4 Ba at 3.81 Å [distorted cuboctahedron]"}, "lowest_mixture_of_other_formulas": [{"formula": "BaZn2Sn2", "space_group": "P4/nmm", "share_of_atoms": 0.409, "formation_energy_eV_per_atom": -0.491, "structure_is_from": "the Materials Project"}, {"formula": "BaBi2", "space_group": "P2_1/m", "share_of_atoms": 0.3, "formation_energy_eV_per_atom": -0.817, "structure_is_by_analogy": true}, {"formula": "BaZn13", "space_group": "Fm-3c", "share_of_atoms": 0.255, "formation_energy_eV_per_atom": -0.219, "structure_is_from": "the Materials Project"}, {"formula": "Sn", "share_of_atoms": 0.036}], "energy_above_that_mixture_meV_per_atom": 25}, "structure": {"origin_choice": 2, "cell": {"a": 4.925, "c": 10.951}, "sites": [["Ba", "2c", 0.25, 0.25, 0.2342], ["Zn", "2a", 0.75, 0.25, 0], ["Zn", "2c", 0.25, 0.25, 0.6395], ["Sn", "2c", 0.25, 0.25, 0.8779], ["Bi", "2b", 0.75, 0.25, 0.5]], "relaxed_in": "r²SCAN+rVV10", "before_relaxation": {"source": "a calculated one, made by putting other elements into a structure from the Materials Project or the Crystallography Open Database and relaxing it with the learned potential PET-OMat", "space_group": "P4/nmm", "origin_choice": 2, "cell": {"a": 4.99, "c": 11.28}, "sites": [["Ba", "2c", 0.25, 0.25, 0.2324], ["Zn", "2a", 0.75, 0.25, 0], ["Zn", "2c", 0.25, 0.25, 0.6451], ["Sn", "2c", 0.25, 0.25, 0.881], ["Bi", "2b", 0.75, 0.25, 0.5]]}}, "notes_on_the_results": {"notes": ["The formation energy is relative to bcc Ba, hcp Zn, grey Sn and rhombohedral Bi.", "No lower state came from starting with parallel spins.", "No value is given for the states at the Fermi level or the Sommerfeld coefficient, since the k-mesh may be too coarse for them."], "on_the_method": {"known_error": "On compounds with a large volume per atom in our tests, it missed measured formation enthalpies by 0.06 eV per atom and volumes by 1.7% on average. Its competing phases and elements may have used any of our builds. Put on one zero, their energies agreed within 0.13 meV per atom in nine of ten, but about one magnetic run in fifty ended in another state."}}, "run_times": {"relaxation_and_ground_state": ["Our DFT code, r²SCAN+rVV10 single point, 5 runs (10 atoms): from 12 s (75 k-points, spin-polarised) to 22 s (384 k-points) on 4 vCPUs (AMD EPYC), summing to 80 s.", "Our DFT code, r²SCAN+rVV10 relaxation (10 atoms, 144 k-points, 6 steps): 10 s on 16 vCPUs (AMD EPYC).", "Our DFT code, r²SCAN+rVV10 single point with band energies (10 atoms, 192 k-points, bands at 104 k-points): 14 s on 16 vCPUs (AMD EPYC).", "Our DFT code, r²SCAN+rVV10 single point with density of states (10 atoms, 72 k-points, 576-point k-mesh for the density of states): 10 s on 16 vCPUs (AMD EPYC).", "Our DFT code, r²SCAN+rVV10+SOC single point with density of states (10 atoms, 72 k-points, 576-point k-mesh for the density of states): 21 s on 16 vCPUs (AMD EPYC).", "Together these used 20 vCPU-minutes."]}}